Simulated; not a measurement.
{"formula": "Tl3Sm2TmSe6", "space_group": "C2/m", "property": "effective masses", "method": {"name": "r²SCAN+rVV10 without spin–orbit coupling or phonons, as the bare bands' conductivity masses, averaged over each edge's carriers at 300 K", "program": "Our DFT code and BoltzTraP2 26.3.1", "known_error": "We have no test with 4f electrons in the core, and in our tests against HSE06 with spin–orbit coupling, r²SCAN's mean masses were 8% off for the electrons of 12 semiconductors and 13% off for the holes of nine, which were mostly too light."}, "notes": ["A carrier's mass is the harmonic mean over directions.", "The distance to the next band is the least at one k-point, among the states within 0.1 eV of the edge.", "Spin–orbit coupling on its heavy atoms can change the masses markedly.", "Real 4f levels, which are left out, can lie within the gap, and then take the place of a band edge.", "Coordinates of k are in the reciprocal axes of the conventional cell.", "The remaining notes are on the crystal's structure and ground state.", "Sm and Tm are calculated as trivalent, with their 4f electrons held in the core, so those moments and levels are left out. Their PAW files are pslibrary's, regenerated with an added f projector that was set by agreement with VASP.", "Sm's empty 4f level may really lie below the conduction band, and narrow the gap. Tm's empty 4f level may really lie below the conduction band, and narrow the gap.", "The gap in r²SCAN+rVV10 is typically 20 to 30% too narrow, by our tests.", "The ground state's values with spin–orbit coupling are our DFT code's without it, plus the changes that VASP finds in r²SCAN, since our DFT code can't add it with our PAW files that hold 4f electrons in the core."], "caution": "Some of these results are doubtful; see the notes after them.", "values": {"electron_mass_mₑ": 0.81, "electron_masses_by_direction_mₑ": {"at 2° from a": 0.52, "along b": 0.64, "at 2° from the normal to the ab plane": 4.3}, "electron_density_of_states_mass_mₑ": 3.7, "effective_density_of_conduction_states_at_300_K_per_cm3": 1.8e+20, "conduction_bottom_at": "zone-boundary point k = (0.5, 0.5, −0.5)", "distance_to_the_next_conduction_band_eV": 0.17, "hole_mass_mₑ": 0.28, "hole_masses_by_direction_mₑ": {"normal to the ab plane": 0.17, "along a": 0.42, "along b": 0.43}, "hole_density_of_states_mass_mₑ": 0.3, "effective_density_of_valence_states_at_300_K_per_cm3": 4.1e+18, "valence_top_at": "zone-boundary point k = (0, 0, 0.5)", "distance_to_the_next_valence_band_eV": 1.02}, "structure": {"cell": {"a": 7.225, "b": 12.509, "c": 8.052, "beta": 107.39}, "sites": [["Tl", "2a", 0, 0, 0], ["Tl", "4g", 0, 0.3311, 0], ["Sm", "4h", 0, 0.1664, 0.5], ["Tm", "2d", 0, 0.5, 0.5], ["Se", "4i", 0.2453, 0, 0.7096], ["Se", "8j", 0.2311, 0.3377, 0.707]], "relaxed_in": "r²SCAN+rVV10", "starting_structure": "a calculated one from the Alexandria database"}, "ground_state": {"method": "r²SCAN+rVV10", "program": "our DFT code", "energy_above_hull_meV_per_atom": 3, "magnetic_order_without_4f_moments": "none"}, "notes_on_the_results": {"notes": ["HSE06 puts the conduction bottom near k = (0.65, 0, −0.57), so the electrons' masses may differ from these."]}, "run_times": {"this_property": ["Our DFT code, r²SCAN+rVV10 single point with band energies, 6 runs (12 atoms, 24 k-points): from 10 s (bands at 55 k-points) to 68 s (bands at 280 k-points) on 16 vCPUs, summing to 3.6 min.", "BoltzTraP2, band interpolation and Boltzmann transport (12 atoms, 5 bands, 695 irreducible k-points): 24 s on 4 vCPUs (Intel Xeon).", "Together these used 60 vCPU-minutes."]}}